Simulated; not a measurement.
{"series": "A molecule breaks one of a surface atom's bonds (the etchant: Cl₂; the proton's relay: none; the surface: Si₀.₅Ge₀.₅(100)-(2×1), with one Cl on each dimer atom; the site: 1; the atom's end groups: Cl₂; the atom's bonds to the solid: 2; the earlier steps: 1 × Cl₂; the kind of bond: one to the solid)", "what_changes": "the bond", "about": "These values are gathered from the members' own records, and the series may have further members that aren't given here. A pair of members is compared in the methods that have both. The methods disagree on it if two put it in opposite orders, each by more than any stated margin, and it's otherwise too close to tell if one is within that margin. Signs are counted likewise. A percentage is null where the mean size is within the margin. Agreement between methods doesn't show that they're right.", "quantities": [{"quantity": "the adsorption energy, in eV", "methods_and_checks": [{"for": ["to *Ge (a back bond)"], "about": "Plane-wave PAW DFT on slabs in the DFT code, with no zero-point terms. A learned potential proposed the structures, r²SCAN+rVV10 converged them, and any other method is a single point on those. Where 17 saddles from the same search were set against experiments, mostly for small molecules on silicon and metals, r²SCAN+rVV10's energy from the gas was off by 0.38 eV on average (70% of their mean size), and too low in 16. Against seven measured activation energies of eliminations from silanes, halodisilanes and germanes in the gas, r²SCAN+rVV10 with zero-point terms was off by 0.18 eV on average (8%), and missed our mark on the changes between like reactions (0.28 eV off, or about 100% of their mean size). On those molecules ωB97M-V (7%) and CCSD(T) (5%) met our marks. The highest step of one atom's removal didn't predict the measured activation energies of eight whole etches of Si and SiO₂, and missed our mark. Three of those, all by halogens or their atoms, had a stage for which no path to a stable product was found, and the other five were off by 0.8 eV on average (about 80%). RPBE has no dispersion term, so can put a state that dispersion binds, as it does a large adsorbed molecule, far too high. The methods' agreement is therefore also counted without it."}, {"for": ["to *Si (a back bond)"], "about": "Plane-wave PAW DFT on slabs in the DFT code, with no zero-point terms. A learned potential proposed the structures, r²SCAN+rVV10 converged them, and any other method is a single point on those. Where 17 saddles from the same search were set against experiments, mostly for small molecules on silicon and metals, r²SCAN+rVV10's energy from the gas was off by 0.38 eV on average (70% of their mean size), and too low in 16. Against seven measured activation energies of eliminations from silanes, halodisilanes and germanes in the gas, r²SCAN+rVV10 with zero-point terms was off by 0.18 eV on average (8%), and missed our mark on the changes between like reactions (0.28 eV off, or about 100% of their mean size). On those molecules ωB97M-V (7%) and CCSD(T) (5%) met our marks. The highest step of one atom's removal didn't predict the measured activation energies of eight whole etches of Si and SiO₂, and missed our mark. Three of those, all by halogens or their atoms, had a stage for which no path to a stable product was found, and the other five were off by 0.8 eV on average (about 80%). RPBE has no dispersion term, so can put a state that dispersion binds, as it does a large adsorbed molecule, far too high. The methods' agreement is therefore also counted without it. A value “on a cluster” is a hybrid's on the slab, corrected to the named method on a cluster that is cut from it, and so isn't independent of that hybrid's."}], "members": [{"member": "to *Ge (a back bond)", "note": "Its own record lists a doubt. A search for the etchant's first reaction there has a record of its own. Its layer is crowded, and the value includes that strain or its relief.", "r²SCAN+rVV10": -0.2, "HSE06-D3(BJ)": -0.21, "rev-vdW-DF2": -0.18, "RPBE": 0.13, "ωB97M-V": -0.2}, {"member": "to *Si (a back bond)", "note": "Its own record lists a doubt. A search for the etchant's first reaction there has a record of its own. Its layer is crowded, and the value includes that strain or its relief.", "r²SCAN+rVV10": -0.21, "CCSD(T) on a cluster": -0.2, "HSE06-D3(BJ)": -0.22, "rev-vdW-DF2": -0.2, "RPBE": 0.15, "ωB97M-V on a cluster": -0.21}], "agreement": {"margin": 0.03, "all methods but RPBE and CCSD(T) on a cluster and ωB97M-V on a cluster": {"on_each_member's_sign": {"agree": 2, "disagree": 0}, "on_each_pair's_order": {"agree": 0, "disagree": 0, "too_close_to_tell": 1}}, "all methods": {"on_each_member's_sign": {"agree": 0, "disagree": 2}, "on_each_pair's_order": {"agree": 0, "disagree": 0, "too_close_to_tell": 1}}, "HSE06-D3(BJ) against r²SCAN+rVV10": {"on_each_member's_sign": {"agree": 2, "disagree": 0}, "on_each_pair's_order": {"agree": 0, "disagree": 0, "too_close_to_tell": 1}, "mean_difference": -0.01, "mean_absolute_difference_as_percent_of_the_mean_size": 4.9, "mean_absolute_difference_in_changes_between_members_as_percent_of_their_mean_size": null}, "rev-vdW-DF2 against r²SCAN+rVV10": {"on_each_member's_sign": {"agree": 2, "disagree": 0}, "on_each_pair's_order": {"agree": 0, "disagree": 0, "too_close_to_tell": 1}, "mean_difference": 0.015, "mean_absolute_difference_as_percent_of_the_mean_size": 7.3, "mean_absolute_difference_in_changes_between_members_as_percent_of_their_mean_size": null}, "RPBE against r²SCAN+rVV10": {"on_each_member's_sign": {"agree": 0, "disagree": 2}, "on_each_pair's_order": {"agree": 0, "disagree": 0, "too_close_to_tell": 1}, "mean_difference": 0.345, "mean_absolute_difference_as_percent_of_the_mean_size": 168.3, "mean_absolute_difference_in_changes_between_members_as_percent_of_their_mean_size": null}}}, {"quantity": "the reaction energy, in eV", "methods_and_checks": [{"for": ["to *Ge (a back bond)"], "about": "Plane-wave PAW DFT on slabs in the DFT code, with no zero-point terms. A learned potential proposed the structures, r²SCAN+rVV10 converged them, and any other method is a single point on those. Where 17 saddles from the same search were set against experiments, mostly for small molecules on silicon and metals, r²SCAN+rVV10's energy from the gas was off by 0.38 eV on average (70% of their mean size), and too low in 16. Against seven measured activation energies of eliminations from silanes, halodisilanes and germanes in the gas, r²SCAN+rVV10 with zero-point terms was off by 0.18 eV on average (8%), and missed our mark on the changes between like reactions (0.28 eV off, or about 100% of their mean size). On those molecules ωB97M-V (7%) and CCSD(T) (5%) met our marks. The highest step of one atom's removal didn't predict the measured activation energies of eight whole etches of Si and SiO₂, and missed our mark. Three of those, all by halogens or their atoms, had a stage for which no path to a stable product was found, and the other five were off by 0.8 eV on average (about 80%). RPBE has no dispersion term, so can put a state that dispersion binds, as it does a large adsorbed molecule, far too high. The methods' agreement is therefore also counted without it."}, {"for": ["to *Si (a back bond)"], "about": "Plane-wave PAW DFT on slabs in the DFT code, with no zero-point terms. A learned potential proposed the structures, r²SCAN+rVV10 converged them, and any other method is a single point on those. Where 17 saddles from the same search were set against experiments, mostly for small molecules on silicon and metals, r²SCAN+rVV10's energy from the gas was off by 0.38 eV on average (70% of their mean size), and too low in 16. Against seven measured activation energies of eliminations from silanes, halodisilanes and germanes in the gas, r²SCAN+rVV10 with zero-point terms was off by 0.18 eV on average (8%), and missed our mark on the changes between like reactions (0.28 eV off, or about 100% of their mean size). On those molecules ωB97M-V (7%) and CCSD(T) (5%) met our marks. The highest step of one atom's removal didn't predict the measured activation energies of eight whole etches of Si and SiO₂, and missed our mark. Three of those, all by halogens or their atoms, had a stage for which no path to a stable product was found, and the other five were off by 0.8 eV on average (about 80%). RPBE has no dispersion term, so can put a state that dispersion binds, as it does a large adsorbed molecule, far too high. The methods' agreement is therefore also counted without it. A value “on a cluster” is a hybrid's on the slab, corrected to the named method on a cluster that is cut from it, and so isn't independent of that hybrid's."}], "members": [{"member": "to *Ge (a back bond)", "note": "Its own record lists a doubt. A search for the etchant's first reaction there has a record of its own. Its layer is crowded, and the value includes that strain or its relief. It's to the lowest product found. The first search's product gives -1.85 eV in r²SCAN+rVV10. The lowest product also has Si49–Cl82 formed, which its energy includes.", "r²SCAN+rVV10": -2.27, "HSE06-D3(BJ)": -2.15, "rev-vdW-DF2": -1.96, "RPBE": -0.89, "ωB97M-V": -2.47}, {"member": "to *Si (a back bond)", "note": "Its own record lists a doubt. A search for the etchant's first reaction there has a record of its own. Its layer is crowded, and the value includes that strain or its relief.", "r²SCAN+rVV10": -2.83, "CCSD(T) on a cluster": -2.75, "HSE06-D3(BJ)": -2.71, "rev-vdW-DF2": -2.49, "RPBE": -1.49, "ωB97M-V on a cluster": -2.89}], "agreement": {"margin": 0.03, "all methods but RPBE and CCSD(T) on a cluster and ωB97M-V on a cluster": {"on_each_member's_sign": {"agree": 2, "disagree": 0}, "on_each_pair's_order": {"agree": 1, "disagree": 0}}, "all methods": {"on_each_member's_sign": {"agree": 2, "disagree": 0}, "on_each_pair's_order": {"agree": 1, "disagree": 0}}, "HSE06-D3(BJ) against r²SCAN+rVV10": {"on_each_member's_sign": {"agree": 2, "disagree": 0}, "on_each_pair's_order": {"agree": 1, "disagree": 0}, "mean_difference": 0.12, "mean_absolute_difference_as_percent_of_the_mean_size": 4.7, "mean_absolute_difference_in_changes_between_members_as_percent_of_their_mean_size": 0.0}, "rev-vdW-DF2 against r²SCAN+rVV10": {"on_each_member's_sign": {"agree": 2, "disagree": 0}, "on_each_pair's_order": {"agree": 1, "disagree": 0}, "mean_difference": 0.325, "mean_absolute_difference_as_percent_of_the_mean_size": 12.7, "mean_absolute_difference_in_changes_between_members_as_percent_of_their_mean_size": 5.4}, "RPBE against r²SCAN+rVV10": {"on_each_member's_sign": {"agree": 2, "disagree": 0}, "on_each_pair's_order": {"agree": 1, "disagree": 0}, "mean_difference": 1.36, "mean_absolute_difference_as_percent_of_the_mean_size": 53.3, "mean_absolute_difference_in_changes_between_members_as_percent_of_their_mean_size": 7.1}}}]}